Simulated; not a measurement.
{"formula": "GaTaO4", "space_group": "I4_1md", "property": "band gap", "method": {"name": "HSE06, without phonons or spin–orbit coupling, but for the values that name the coupling", "program": "dft"}, "notes": ["The change that spin–orbit coupling makes to the gap is from HSE06 made self-consistent with it."], "caution": "The crystal's structure or ground state is in some doubt; see the notes after the results.", "values": {"band_gap_eV": 4.05, "gap_type": "direct", "valence_top_at": "Γ", "conduction_bottom_at": "Γ", "least_direct_gap_eV": 4.05, "band_gap_with_spin_orbit_eV": 4.04, "least_direct_gap_with_spin_orbit_eV": 4.04}, "measured": ["Measured on GaTaO4 (P2/c): band gap 4.61 eV (powder, diffuse reflectance)."], "structure": {"cell": {"a": 6.56, "c": 6.051}, "sites": [["Ga", "4a", 0, 0, 0], ["Ta", "4a", 0, 0, 0.49], ["O", "8b", 0, 0.1956, 0.7513], ["O", "8b", 0, 0.2006, 0.2571]], "relaxed_in": "r²SCAN", "starting_structure": "a calculated one from the Alexandria database"}, "ground_state": {"method": "r²SCAN", "program": "dft", "energy_above_hull_meV_per_atom": 40, "band_gap_eV": 2.94, "band_gap_with_spin_orbit_eV": 2.93, "magnetic_order": "none"}, "notes_on_the_results": {"notes": ["The remaining notes are on the crystal's structure and ground state.", "The crystal lies 40 meV per atom above another structure of this formula, one built by analogy with a form of InTaO₄, in space group P2/c."], "on_the_method": {"known_error": "In our tests on 35 oxides of early transition metals to which it gave over 4 eV, HSE06's gap was always wider than the measured one, mostly an edge of absorption, by 1.0 eV on average."}}, "run_times": {"this_property": ["HSE06 single point, 2 runs (12 atoms): 8 s (3×3×3 k-mesh) and 9 s (4×4×4 k-mesh) on 16 vCPUs (AMD EPYC).", "HSE06+SOC single point (12 atoms, 3×3×3 k-mesh): 30 s on 16 vCPUs (AMD EPYC).", "Together these used 13 vCPU-minutes."]}}